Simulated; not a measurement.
{"formula": "La2ScMg", "space_group": "P4/mmm", "property": "Bader charges", "method": {"name": "r²SCAN, with Bader's analysis of the density", "program": "our DFT code", "known_error": "In our tests on over 100 crystals, our DFT code's and VASP's mean charges of an element differed by 0.01 e in the median, and by about 0.3 e at most, in perchlorates, where our DFT code's match a calculation with all the electrons."}, "notes": ["A Bader charge is not an oxidation state: in a salt it's usually smaller, and in an alloy it also counts how the atoms share the space.", "Our own script averages the atoms' charges, and gives any maximum of the density on a bond between two like atoms of a non-metal or metalloid to those atoms.", "Electrons between the atoms, as in an electride, count as an atom's unless the density has a maximum there."], "structure": {"cell": {"a": 5.709, "c": 3.813}, "sites": [["La", "2e", 0, 0.5, 0.5], ["Sc", "1a", 0, 0, 0], ["Mg", "1c", 0.5, 0.5, 0]], "relaxed_in": "r²SCAN", "starting_structure": "a calculated one from the Alexandria database"}, "values": {"mean_charges_e": {"La": 0.4, "Sc": -0.42, "Mg": -0.38}, "mean_basin_volumes_Å3": {"La": 33.0, "Sc": 31.4, "Mg": 26.9}}, "ground_state": {"method": "r²SCAN", "program": "our DFT code", "energy_above_hull_meV_per_atom": 68, "magnetic_order": "none"}, "run_times": {"this_property": ["Our DFT code, r²SCAN single point with Bader charges (4 atoms, 1,764 k-points): 29 s on 4 vCPUs (Intel Xeon)."]}}